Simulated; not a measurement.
{"step": "Co(acac)3* → Co(CH3C(O)CHC(CH2)O)(acac)2* + H*", "abbreviations": {"acac": "acetylacetonate, C5H7O2"}, "face": "CoSi(100)", "about": "Part of a network of reactions for the thermal atomic layer deposition of CoSi on itself. The slab was cut from the crystal at rev-vdW-DF2's lattice (a = 4.419 Å), and is 7.5 Å thick, with its lowest 50% of atoms held and Co and Si outermost. In rev-vdW-DF2 it had the lowest surface energy, by only 1 to 3%, of 29 endings of 6 low-index faces that aren't polar, each in its smallest cell, at chemical potentials midway between those of the film's equilibria with its two neighbouring solids. In rev-vdW-DF2's tests of this slab with Cl, CO and an adatom, a finer k-mesh than the energies' moved an energy of adsorption by up to 0.008 eV (0.5%), a wider cell (where the site was the same) by 0.005 eV (0.3%), and more held layers by 0.01 eV (0.7%), where the percentages are of those energies' mean size. The clean slab has no moment in rev-vdW-DF2, but r²SCAN+rVV10 has a magnetic state that is 20 meV an atom lower, which isn't used.", "method": "Plane-wave PAW DFT in our DFT code. rev-vdW-DF2 made the structures and vibrations, from starts that learned potentials proposed, and r²SCAN+rVV10, optB88-vdW and RPBE are single points on those structures. optB88-vdW is close kin to rev-vdW-DF2, so their agreement shows little, and RPBE has no dispersion, so it binds large fragments too weakly. A star marks what is adsorbed. Each fragment is alone in its cell on a clean face, where a film that grows is crowded and rough. Energies are electronic, with no zero-point energy unless they say so. The slab is Co64Si64, with its lowest 64 atoms held, in a cell of 1.56 nm² by 27.5 Å, with a dipole correction. Its k-mesh is 2×2 shifted for structures and 2×2 shifted for energies, which are extrapolated from a Gaussian smearing of 0.2 eV. Each energy had a search for lower electronic states. rev-vdW-DF2's also tested for a magnet, and the other methods have spin only where it found one. Wavenumbers are with the slab held still, so by the reduced mass the stretch of a bond to one of its atoms is too low, by up to about half where that atom is much the lighter. Reactants and products are each at their lowest found, and apart, from runs that aren't among those timed here. For a metal complex that any cycle doses, a whole silane, H2, O2, O3 and N2O, that is only among the forms in which it lands from the gas. Free molecules and solids were relaxed in rev-vdW-DF2 too, in cells and meshes of their own, and each method has one cutoff for them and the slab. Atoms count as bonded within 1.22 times the sum of their covalent radii plus 0.1 Å, and hollows of different stacking aren't told apart.", "search": "The learned potential PET-MAD began 18 scans and 40 guesses with the bonds half made, and refined the lowest, which it also tried at 24 other places. Another learned potential climbed from 32 copies of the lowest tops. DFT tried 3 of the lowest paths, and a lower one may exist. Moves between sites and conformers are taken to be faster than the step. One calculator jumped between all these structures, which is the likely cause of any warning on its trajectory's energy.", "known_errors": ["Against 15 barriers of small molecules on Ru, Rh, Ir and NiAl, derived from measurements (three are those of functionals that match molecular beams, one of them RPBE), the mean absolute error was 0.41 eV (46% of the mean size) in rev-vdW-DF2, 0.50 (55%) in r²SCAN+rVV10, 0.35 (39%) in optB88-vdW and 0.16 (18%) in RPBE. On average rev-vdW-DF2 put the 7 from the gas 0.56 eV (77%) too low, the 5 splittings on the surface 0.29 eV (31%) too low and the 3 recombinations 0.28 eV (22%) too high. In rev-vdW-DF2, 29 differences between them of over 0.2 eV (0.87 on average) were 58% off, and 86% had the right sign. So rev-vdW-DF2 missed our pass mark (0.2 eV and 25%, with differences under 50% off and 85% right in sign). RPBE met it. Trends between faces are barely tested. No measured case had a halogen, a precursor or a large ligand, or was on Mo or a silicide.", "In all 26 whole reactions that were checked against tabulated enthalpies (of metal halides, carbonyls and RuO₄), all four methods put the way from the gaseous precursor to the film too far uphill, by a mean 1.6 to 1.9 eV a molecule (47% to 57% of the mean size). Their spread doesn't show this error, and how it's shared among the steps is unknown.", "A random 162 steps were searched again on PET-MAD alone, about three times as hard and from another seed. In rev-vdW-DF2 its top was over 0.1 eV lower (about 14% of a typical barrier) in 24, and that much higher in 11. Only 10 of the lower ones were converged saddles that lead to the products, and those were at most 0.5 eV lower.", "As a test of the program alone, VASP made r²SCAN+rVV10 single points on the same structures for 1099 steps of smaller fragments without spin. Its barriers differed from our DFT code's by a mean 0.004 eV (0.6% of their mean size), and by at most 0.03."], "outcome": "The top is a saddle that was converged on DFT's forces, with a negative curvature along its mode. DFT relaxations from its two sides gave the structures before and after it. Those could stop at 0.05 eV/Å, so either may be a shelf and no true minimum.", "top_above_the_reactants_eV": {"rev-vdW-DF2": 0.73, "r²SCAN+rVV10": 0.72, "optB88-vdW": 0.82, "RPBE": 1.01, "range": "0.29 eV, 35% of their mean size (0.10 eV without RPBE)"}, "top_above_the_free_molecule_eV": {"rev-vdW-DF2": -1.43, "r²SCAN+rVV10": -1.83, "optB88-vdW": -1.5, "RPBE": 1.8, "range": "3.63 eV, 221% of their mean size (0.40 eV without RPBE)", "signs": "differ, but only by RPBE's"}, "reaction_energy_eV": {"rev-vdW-DF2": -1.22, "r²SCAN+rVV10": -1.03, "optB88-vdW": -1.14, "RPBE": -0.15, "range": "1.07 eV, 121% of their mean size (0.19 eV without RPBE)", "signs": "agree"}, "rates": {"about": "By transition-state theory, at kT/h over the highest in free energy of the top and the two sides, with no tunnelling, diffusion or count of equivalent paths. Where two fragments meet, a constant is per site, and is to be multiplied by both coverages. The adsorbate's atoms vibrate harmonically on a rigid slab, with imaginary modes and those under 50 cm⁻¹ raised to that, which understates the entropy of what is loosely bound.", "°C": [200, 300, 400], "forward": {"rev-vdW-DF2_zero_point_change_to_the_top_eV": -0.13, "rev-vdW-DF2_prefactor_over_the_top_at_300_°C_per_s": "5.6e+11", "log10_rate_constant_per_s": {"rev-vdW-DF2": [5.4, 6.5, 7.3], "r²SCAN+rVV10": [5.5, 6.6, 7.4], "optB88-vdW": [4.4, 5.7, 6.6], "RPBE": [2.4, 4.1, 5.2], "range": [3.1, 2.5, 2.2], "range_without_RPBE": [1.1, 0.9, 0.8]}}, "backward": {"rev-vdW-DF2_zero_point_change_to_the_top_eV": -0.01, "rev-vdW-DF2_prefactor_over_the_top_at_300_°C_per_s": "1.5e+13", "log10_rate_constant_per_s": {"rev-vdW-DF2": [-7.5, -3.8, -1.3], "r²SCAN+rVV10": [-5.4, -2.1, 0.2], "optB88-vdW": [-7.6, -4.0, -1.4], "RPBE": [0.9, 3.1, 4.6], "range": [8.5, 7.1, 6.0], "range_without_RPBE": [2.2, 1.9, 1.6]}}, "from_the_gas": {"about": "Of an ideal gas that is trapped at every collision, and then either leaves or takes this step, on 15 sites a nm².", "collisions_per_site_and_s_at_10_Pa": [4300.0, 3900.0, 3600.0], "log10_chance_per_collision": {"rev-vdW-DF2": [0.0, 0.0, 0.0], "r²SCAN+rVV10": [0.0, 0.0, 0.0], "optB88-vdW": [0.0, 0.0, 0.0], "RPBE": [-27.3, -24.2, -21.9], "range": [27.3, 24.2, 21.9], "range_without_RPBE": [0.0, 0.0, 0.0]}}}, "in_rev-vdW-DF2": {"apart": {"Co(acac)3*": "C to 1 Co (×2); O to 1 Si; O to 1 Co", "Co(CH3C(O)CHC(CH2)O)(acac)2*": "Co to 1 Co and 1 Si; C to 1 Co (×4); O to 1 Si (×2); O to 1 Co", "H*": "H to 1 Co and 1 Si"}, "along_the_path": {"before": {"eV_against_the_top_on_the_structures_mesh": -0.74, "parting_C16–H17_Å": 1.11, "bonded": "C to 1 Co (×2); O to 1 Si; O to 1 Co"}, "top": {"eV_against_the_top_on_the_structures_mesh": 0.0, "parting_C16–H17_Å": 1.65, "bonded": "C to 1 Co (×3); O to 1 Si; H to 1 Co; O to 1 Co"}, "after": {"eV_against_the_top_on_the_structures_mesh": -0.16, "parting_C16–H17_Å": 2.25, "bonded": "C to 1 Co (×3); O to 1 Si; H to 1 Co and 1 Si; O to 1 Co"}}, "at_the_top": {"bonds_to_the_slab_Å": {"C8–Co(s)": [2.12], "C10–Co(s)": [2.04], "O15–Si(s)": [1.78], "C16–Co(s)": [2.23], "H17–Co(s)": [1.5], "O29–Co(s)": [2.02]}, "own_bonds_Å": {"C2–C6": 1.5, "Co1–O7": 1.93, "C6–O7": 1.28, "C6–C8": 1.44, "C8–C10": 1.44, "C10–C11": 1.51, "Co1–O15": 1.92, "C10–O15": 1.44, "C16–C20": 1.46, "Co1–O21": 1.9, "C20–O21": 1.29, "C20–C22": 1.44, "C22–C24": 1.38, "C24–C25": 1.5, "Co1–O29": 1.94, "C24–O29": 1.35, "C30–C34": 1.51, "Co1–O35": 1.88, "C34–O35": 1.28, "C34–C36": 1.4, "C36–C38": 1.4, "C38–C39": 1.51, "Co1–O43": 1.89, "C38–O43": 1.28}, "bader_charge_e": -1.12, "bader_charges_e": {"Co1": 1.41, "C2": -0.01, "C6": 0.78, "O7": -1.06, "C8": -0.12, "C10": 0.31, "C11": 0.03, "O15": -1.22, "C16": -0.13, "C20": 0.73, "O21": -1.05, "C22": -0.05, "C24": 0.54, "C25": 0.02, "O29": -1.06, "C30": 0.02, "C34": 0.75, "O35": -1.07, "C36": -0.05, "C38": 0.76, "C39": 0.02, "O43": -1.07}, "work_function_eV": {"clean": 4.79, "with_it": 3.53}, "d_band_centre_of_the_bonded_atoms_when_clean_eV": -1.05, "largest_move_of_a_slab_atom_Å": 0.28, "wavenumbers_cm-1": "764i 13 47 50 63 87 90 93 96 104 108 129 132 156 162 174 189 195 206 210 218 220 229 238 256 260 267 280 299 311 314 348 359 363 380 392 397 421 428 436 452 456 481 511 524 541 581 591 636 642 653 662 673 678 684 730 758 759 792 809 891 893 931 936 943 957 983 984 998 1001 1001 1003 1009 1011 1017 1021 1070 1102 1127 1178 1184 1218 1238 1272 1320 1320 1324 1331 1344 1346 1362 1369 1397 1399 1404 1405 1409 1410 1416 1422 1423 1426 1429 1457 1461 1497 1513 1555 1913 2735 2789 2932 2951 2957 2976 2977 2981 2997 3009 3012 3025 3038 3047 3048 3052 3052 3055 3087 3121", "structure_Å": "Co1 0.00 0.00 3.23; C2 0.53 4.15 3.07; H3 1.32 4.09 3.83; H4 -0.25 4.87 3.37; H5 0.98 4.55 2.13; C6 -0.06 2.80 2.79; O7 0.66 1.80 3.13; C8 -1.38 2.75 2.22; H9 -2.01 3.61 2.47; C10 -2.04 1.53 1.84; C11 -3.39 1.16 2.40; H12 -3.27 0.75 3.41; H13 -3.89 0.38 1.78; H14 -4.05 2.04 2.42; O15 -1.16 0.40 1.75; C16 -1.23 -3.87 2.40; H17 -2.44 -3.43 1.37; H18 -2.11 -3.88 3.06; H19 -0.73 -4.84 2.42; C20 -0.32 -2.76 2.72; O21 -0.86 -1.69 3.18; C22 1.10 -2.89 2.61; H23 1.54 -3.89 2.67; C24 1.93 -1.80 2.43; C25 3.39 -1.81 2.79; H26 3.46 -1.44 3.83; H27 3.82 -2.83 2.75; H28 3.97 -1.15 2.14; O29 1.44 -0.59 2.08; C30 -2.43 1.29 6.36; H31 -2.27 1.43 7.44; H32 -2.70 2.26 5.91; H33 -3.28 0.62 6.20; C34 -1.21 0.74 5.68; O35 -1.33 0.61 4.41; C36 -0.07 0.41 6.42; H37 -0.09 0.57 7.49; C38 1.08 -0.15 5.84; C39 2.26 -0.52 6.70; H40 2.09 -0.26 7.76; H41 3.15 0.01 6.34; H42 2.46 -1.59 6.61; O43 1.23 -0.40 4.60; Co(s) -1.67 2.59 0.13; Si(s) -0.61 0.39 0.05; Co(s) -1.56 -3.74 0.20; Co(s) 1.51 -0.62 0.06"}}, "notes": ["Co(acac)3* is taken as it lands from the gas, with no full bond from its Co to the slab. A form with one may be much lower, and may be the one in which it lands on another face.", "Whatever has over nine atoms other than H is in a wider cell than the rest. Each energy is taken against its own cell's clean slab.", "In RPBE the reactant lies above the free molecule at this structure, so that method's rates here mean little."], "run_times": ["a search for a fragment's poses with the learned potential PET-MAD (171 atoms): 3,131 s on 16 vCPUs (AMD EPYC).", "a search for a step's saddles with the learned potential PET-MAD (171 atoms): 2,667 s on 16 vCPUs (AMD EPYC).", "rev-vdW-DF2 search for a saddle and its ends in our DFT code, with the learned potential PET-MAD choosing the steps, 2 runs (171 atoms): 1,890 to 2,470 s each on 16 vCPUs (AMD EPYC).", "rev-vdW-DF2 relaxation of a slab in our DFT code (128 atoms): 64 s on 16 vCPUs (AMD EPYC).", "rev-vdW-DF2 single point on a slab in our DFT code, with a search for lower electronic states, 3 runs (128 to 171 atoms): 39 to 2,235 s each on 16 vCPUs (AMD EPYC).", "r²SCAN+rVV10 single point on a slab in our DFT code, with a search for lower electronic states, 2 runs (128 to 171 atoms): 226 to 413 s each on 16 vCPUs (AMD EPYC).", "optB88-vdW single point on a slab in our DFT code, with a search for lower electronic states, 2 runs (128 to 171 atoms): 64 to 137 s each on 16 vCPUs (AMD EPYC, Intel Xeon).", "RPBE single point on a slab in our DFT code, with a search for lower electronic states, 2 runs (128 to 171 atoms): 42 to 109 s each on 16 vCPUs (AMD EPYC).", "searches for saddles and their ends with a learned potential, and not DFT (171 atoms): 44 s on one shared H100.", "rev-vdW-DF2 force constants of an adsorbate by finite differences in our DFT code, 8 runs (171 atoms): 1,384 to 2,259 s each on 16 vCPUs (AMD EPYC)."]}